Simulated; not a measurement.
{"formula": "TaPd2Ag", "space_group": "P4/mmm", "property": "orbital make-up of the electronic states", "method": {"name": "r²SCAN, with Löwdin's projections of the states", "program": "our DFT code", "known_error": "In our tests on 61 crystals, our DFT code and VASP agreed within 0.05 eV on a centre and 1 point on a share nine times in ten, but another choice of orbitals often changes a share by 10 to 60% of itself, and typically moves a centre by 0.1 eV, or by 0.3 for an early metal's d and 0.7 for a metal's p."}, "notes": ["Our DFT code projects the states on free atoms' orbitals, made orthogonal by Löwdin's method, and our own script averages over energy, so counts and shares are approximate.", "A shell's centre is the mean energy of the middle 80% of its filled states, over all its element's atoms, and its marks are the means around their 10% and 90% points. Its count includes its share of the bonds, so a formally empty shell has one too.", "Energies are from the Fermi level, and states are counted down to −12 eV, or −17 for Ta 5d. A shell may have gaps between its marks, so its centre is a mean and needn't be a level. Weight in a distant band can pull a mark far out, and the centre too.", "Densities of states are of both spins, and are converged to about 5%, except beside narrow peaks and in dips. Those at the Fermi level are averaged over about 0.1 eV, so beside a steep edge they take in its tail.", "The rest of the states lies in shells that aren't named, such as most elements' outer s, or in no orbital, as between the atoms. Most metals' empty p shells aren't projected on, so their neighbours' counts and shares take in part of that weight.", "These states are calculated without spin–orbit coupling, which would split Ta 5d."], "structure": {"cell": {"a": 2.866, "c": 7.857}, "sites": [["Ta", "1a", 0, 0, 0], ["Pd", "2h", 0.5, 0.5, 0.2406], ["Ag", "1b", 0, 0, 0.5]], "relaxed_in": "r²SCAN", "starting_structure": "a calculated one from the Alexandria database"}, "values": {"filled_shells": {"Ta 5d": {"electrons_per_atom": 3.9, "centre_eV": -2.58, "lower_mark_eV": -5.2, "upper_mark_eV": -0.3}, "Pd 4d": {"electrons_per_atom": 9.3, "centre_eV": -3.28, "lower_mark_eV": -5.2, "upper_mark_eV": -1.5}, "Ag 4d": {"electrons_per_atom": 9.9, "centre_eV": -4.44, "lower_mark_eV": -5.7, "upper_mark_eV": -2.6}}, "states_at_the_fermi_level_per_eV_per_atom": 0.53, "mean_states_per_eV_per_atom_in_ranges_from_the_fermi_level": {"−1.5 to 0 eV": 0.66, "−0.3 to 0 eV": 0.61, "0 to 0.3 eV": 0.5, "0 to 1.5 eV": 0.5}, "shares_at_the_fermi_level_percent": {"Ta 5d": 48, "Pd 4d": 22, "Ag 4d": 3, "the rest": 27}, "states_at_the_fermi_level_per_eV_per_atom_of_its_element": {"Ta 5d": 1.04, "Pd 4d": 0.24, "Ag 4d": 0.064}}, "ground_state": {"method": "r²SCAN", "program": "our DFT code", "energy_above_hull_meV_per_atom": 94, "magnetic_order": "none"}, "notes_on_the_results": {"notes": ["Within 1.5 eV of the Fermi level the density of states, per eV and atom and averaged over about 0.1 eV, is highest (0.86) at −0.40 eV. Within 1.5 eV of the Fermi level it is lowest (0.40) at +0.45 eV."]}, "run_times": {"this_property": ["Our DFT code, r²SCAN single point with density of states (4 atoms, 720 k-points, 4,761-point k-mesh for the density of states): 17 s on 4 vCPUs (AMD EPYC)."]}}